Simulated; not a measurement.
{"formula": "HgZn2S3", "space_group": "Fdd2", "property": "point defect", "of": {"defect": "Yb on Hg's site"}, "method": {"name": "r²SCAN supercell at one k-point, searched from several starting structures in PBEsol, corrected for its size, and set against HSE06's band edges", "program": "VASP 6.6.1, with our DFT code for the band edges and the permittivity, and pydefect 0.10.1 for the correction", "known_error": "Levels of a 4f shell weren't checked against measurement, but in r²SCAN Eu's lay 1.1 and 2.9 eV nearer the valence band, in two crystals, than an empirical model of spectra puts them; formation energies were 0.5 eV off for Schottky and Frenkel pairs, nearly all in halides, and a like calculation of neutral oxygen vacancies was 0.8 eV off."}, "notes": ["Charges from +2 to −2 were calculated, in a supercell of 72 atoms whose images lie 11.1 Å apart. There, at one mean-value k-point, away from Γ, VASP relaxed 15 defect structures with PBEsol, and then, with r²SCAN, the best at each charge that the defect held. A relaxation stops, often at its first step in the second functional, once it is predicted to gain under 4 meV more in the first or 8 meV in the second, and that gain is counted. One that runs out of steps may have up to 50 meV left. The size correction (after Kumagai and Oba) uses a static permittivity of 11.5 to 12.2 by axis.", "An electron that might trap itself beside it wasn't sought. Only the nearest neighbours are listed, so longer bonds may be left out.", "The remaining notes are on the crystal's structure and ground state.", "The gap in r²SCAN is typically 20 to 30% too narrow, by our tests."], "caution": "Some of these results are doubtful; see the notes after them.", "structure": {"cell": {"a": 7.88, "b": 23.652, "c": 11.056}, "sites": [["Hg", "16b", 0.0033, 0.1707, 0], ["Zn", "8a", 0, 0, 0.4993], ["Zn", "8a", 0, 0, 0.9994], ["Zn", "16b", 0.0003, 0.165, 0.4996], ["S", "16b", 0.0012, 0.2584, 0.1338], ["S", "16b", 0.0161, 0.4207, 0.6224], ["S", "16b", 0.0174, 0.0824, 0.617]], "relaxed_in": "r²SCAN", "starting_structure": "a calculated one from the Alexandria database"}, "values": {"stable_charges": null, "transition_levels": null, "formation_energy_with_fermi_level_at_valence_band_top_eV": null, "formation_energy_with_fermi_level_in_mid_gap_eV": null}, "ground_state": {"method": "r²SCAN", "program": "our DFT code", "energy_above_hull_meV_per_atom": 21, "magnetic_order": "none"}, "notes_on_the_results": {"notes": ["The band edges are HSE06's, by our DFT code, 2.1 eV apart. Aligned by the mean electrostatic potential, HSE06's valence-band top lies 0.41 eV below r²SCAN's, and its conduction-band bottom 0.23 eV above r²SCAN's, whose gap is 1.46 eV with the supercell's settings. These values leave out spin–orbit coupling, which hardly changes the ground state's gap. Unless it is said below, a deep level stays put while those edges move, so its depth changes by that edge's shift.", "The defect's levels aren't settled, since at a charge of +2, +1, −1 and −2 a run didn't finish or didn't settle.", "The study goes on without counting those runs of the defect, so none of the numbers below is settled. That leaves no calculated state at a charge of +2, −1 and −2, though one there may be stable. It may lie far lower, so any formation energy below may be far too high, and any charge beyond those that were calculated is a guess. As the Fermi level rises through the gap, the defect's charge goes from +1 to 0. (+1/0) lies 1.05 eV above the valence-band top and 1.06 eV below the conduction-band bottom.", "At a charge of 0, it has 4 S at 2.62 to 2.65 Å, where Hg had 4 S at 2.55 Å. At a charge of +1, with one unpaired electron and 68% of the atoms' spin on one Yb, it has 4 S at 2.56 to 2.60 Å, where Hg had 4 S at 2.55 Å.", "Formation energy, not settled: 1.04 eV with the Fermi level in mid-gap (0.00 eV at the valence-band top and 1.04 eV at the conduction-band bottom), under the conditions of growth that favour the defect most, with chemical potentials, counted from the elements at 0 K, of −4.56 eV for Yb and 0.00 eV for Hg, in equilibrium with elemental Hg, solid HgS from the Materials Project and solid Yb₈S₁₁ (structure by analogy). These energies put the crystal 21 meV per atom above its competing phases of other formulas, which is within the functional's error, so it is taken as level with them, which narrows the chemical potentials' range or fixes them.", "At a charge of +1 the defect can capture an electron from the conduction-band bottom, which frees 1.06 eV. Its luminescence isn't settled, since its levels aren't, so these numbers are only for information. The atoms then move, by 1.5 amu^½ Å in mass-weighted distance, and give 0.22 eV to phonons, so the emission peaks at 0.84 eV. Of that relaxation, 0.10 eV is the correction for the cell's size, mostly for the ions' polarisation beyond it. The motion and its forces are only those within the cell. By the forces that set off that motion, the phonons' mean energy is 29 meV, and so the Huang–Rhys factor is 7.5. That makes the band 0.19 eV wide at half its height in the cold, and 0.26 eV at 300 K. The two states' parabolas cross 0.81 eV up, which is the classical barrier to capture without light. Any error in HSE06's gap passes into these energies.", "At a charge of +2, +1, 0, −1 and −2 at least one starting structure didn't settle, or rearranged the whole cell, and is left out. Where Yb has a partly filled d or f shell, its levels are less sure, since r²SCAN misplaces such a shell. Spin–orbit coupling is left out, though it is strong in the f shell of Yb."]}, "run_times": {"this_property": ["Our DFT code, r²SCAN single point (24 atoms, 25 k-points): 24 s on 4 vCPUs (AMD EPYC).", "Our DFT code, HSE06 single point (24 atoms, 32 k-points): 2.3 min on 32 vCPUs (AMD EPYC).", "Our DFT code, r²SCAN single point with band energies (24 atoms, 48 k-points, bands at 4 k-points): 37 s on 4 vCPUs (AMD EPYC).", "Our DFT code, r²SCAN DFPT Γ-point phonons, permittivity and Born charges with their ground state (24 atoms, 48 k-points, further k-points of its own for the field's response): 6.1 min on 16 vCPUs (AMD EPYC).", "pydefect, finite-size charge corrections, 3 runs: 3 to 4 s each on 4 vCPUs (AMD EPYC), summing to 10 s.", "Its runs, timed or not, include those on the perfect crystal, and any on an element, but not those behind its hull of competing phases."]}}